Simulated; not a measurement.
{"formula": "CaLa2CrO6", "space_group": "P-1", "property": "infrared spectrum", "method": {"name": "r²SCAN+U (U = 1 eV on Cr), from the harmonic vibrations at Γ and the Born charges, with those charges from Berry phases, and with the electronic permittivity in HSE06", "program": "dft", "known_error": "In our tests of r²SCAN on 200 measured infrared and Raman lines of 41 crystals, half of the frequencies were within 1.6% and nine in ten within 7%, soft ones worst, but no intensity was compared with a measurement; none of those tests was on a magnet."}, "notes": ["In our tests HSE06's electronic permittivity was 5% below the measured one in MnO, and 7 to 25% below PBEsol+U's in four oxides.", "By symmetry, the optical modes are 12Ag, seen in Raman spectra alone; and 15Au, seen in infrared spectra alone.", "Only a few kinds of bond are examined in naming a mode's motion, so it may also stretch others.", "The lines are at their harmonic, transverse frequencies. Stability away from Γ wasn't calculated. Intensities are areas, averaged over directions and for a mole of the formula as it's written. A relative one has the largest as 100, and is null where symmetry forbids the line. Only the main shares of the kinetic energy are given.", "The remaining notes are on the crystal's structure and ground state.", "r²SCAN+U can choose the wrong magnetic order, or give one to a crystal that really has none.", "With a U, an order of the d orbitals can distort a crystal far more than it really does."], "caution": "Some of these results are doubtful; see the notes after them.", "structure": {"cell": {"a": 5.549, "b": 5.674, "c": 5.761, "alpha": 91.7, "beta": 118.74, "gamma": 118.54}, "sites": [["Ca", "1a", 0, 0, 0], ["La", "2i", 0.4906, 0.2494, 0.7283], ["Cr", "1g", 0, 0.5, 0.5], ["O", "2i", 0.1161, 0.808, 0.3412], ["O", "2i", 0.1283, 0.3397, 0.3283], ["O", "2i", 0.4467, 0.7196, 0.828]], "relaxed_in": "r²SCAN+U (U = 1 eV on Cr)", "starting_structure": "a calculated one from the Alexandria database"}, "values": {"infrared_active_lines": 15, "strongest_line_cm-1": 323, "its_intensity_km_per_mol": 1175, "total_intensity_km_per_mol": 11260, "highest_polar_longitudinal_frequency_cm-1": 717, "lines": [{"frequency_cm-1": 87, "symmetry": "Ag", "relative_intensity": null, "raman_active": true, "kinetic_energy": "La 56%, O 44%", "motion": "stretches La–O"}, {"frequency_cm-1": 96, "symmetry": "Au", "relative_intensity": 85, "raman_active": false, "kinetic_energy": "O 60%, La 30%", "motion": "stretches La–O"}, {"frequency_cm-1": 107, "symmetry": "Ag", "relative_intensity": null, "raman_active": true, "kinetic_energy": "La 58%, O 42%"}, {"frequency_cm-1": 138, "symmetry": "Ag", "relative_intensity": null, "raman_active": true, "kinetic_energy": "La 83%, O 17%"}, {"frequency_cm-1": 163, "symmetry": "Au", "relative_intensity": 45, "raman_active": false, "kinetic_energy": "O 41%, La 35%, Cr 16%"}, {"frequency_cm-1": 164, "symmetry": "Ag", "relative_intensity": null, "raman_active": true, "kinetic_energy": "La 71%, O 29%"}, {"frequency_cm-1": 176, "symmetry": "Au", "relative_intensity": 72, "raman_active": false, "kinetic_energy": "O 42%, La 33%, Cr 16%"}, {"frequency_cm-1": 190, "symmetry": "Ag", "relative_intensity": null, "raman_active": true, "kinetic_energy": "O 71%, La 29%", "motion": "turns CrO₆ groups"}, {"frequency_cm-1": 222, "symmetry": "Au", "relative_intensity": 36, "raman_active": false, "kinetic_energy": "O 64%, La 17%", "motion": "stretches La–O"}, {"frequency_cm-1": 243, "symmetry": "Au", "relative_intensity": 81, "raman_active": false, "kinetic_energy": "O 54%, Ca 30%"}, {"frequency_cm-1": 278, "symmetry": "Au", "relative_intensity": 23, "raman_active": false, "kinetic_energy": "O 57%, Ca 38%"}, {"frequency_cm-1": 298, "symmetry": "Au", "relative_intensity": 39, "raman_active": false, "kinetic_energy": "Ca 67%, O 29%"}, {"frequency_cm-1": 319, "symmetry": "Ag", "relative_intensity": null, "raman_active": true, "kinetic_energy": "O 100%", "motion": "turns CrO₆ groups"}, {"frequency_cm-1": 323, "symmetry": "Au", "relative_intensity": 100, "raman_active": false, "kinetic_energy": "Ca 68%, O 30%"}, {"frequency_cm-1": 341, "symmetry": "Au", "relative_intensity": 85, "raman_active": false, "kinetic_energy": "Cr 52%, O 34%"}, {"frequency_cm-1": 380, "symmetry": "Ag", "relative_intensity": null, "raman_active": true, "kinetic_energy": "O 99%", "motion": "bends CrO₆ groups"}, {"frequency_cm-1": 389, "symmetry": "Au", "relative_intensity": 70, "raman_active": false, "kinetic_energy": "Cr 62%, O 24%", "motion": "bends CrO₆ groups"}, {"frequency_cm-1": 401, "symmetry": "Ag", "relative_intensity": null, "raman_active": true, "kinetic_energy": "O 100%", "motion": "bends CrO₆ groups"}, {"frequency_cm-1": 408, "symmetry": "Au", "relative_intensity": 31, "raman_active": false, "kinetic_energy": "O 76%, Cr 21%", "motion": "bends CrO₆ groups"}, {"frequency_cm-1": 423, "symmetry": "Au", "relative_intensity": 74, "raman_active": false, "kinetic_energy": "O 52%, Cr 46%", "motion": "bends CrO₆ groups"}, {"frequency_cm-1": 443, "symmetry": "Ag", "relative_intensity": null, "raman_active": true, "kinetic_energy": "O 100%", "motion": "bends CrO₆ groups"}, {"frequency_cm-1": 482, "symmetry": "Ag", "relative_intensity": null, "raman_active": true, "kinetic_energy": "O 100%", "motion": "stretches Cr–O antisymmetrically"}, {"frequency_cm-1": 484, "symmetry": "Au", "relative_intensity": 50, "raman_active": false, "kinetic_energy": "O 95%"}, {"frequency_cm-1": 511, "symmetry": "Au", "relative_intensity": 88, "raman_active": false, "kinetic_energy": "O 88%", "motion": "stretches Cr–O antisymmetrically"}, {"frequency_cm-1": 534, "symmetry": "Ag", "relative_intensity": null, "raman_active": true, "kinetic_energy": "O 100%", "motion": "stretches Cr–O antisymmetrically"}, {"frequency_cm-1": 557, "symmetry": "Au", "relative_intensity": 79, "raman_active": false, "kinetic_energy": "O 92%", "motion": "stretches Cr–O antisymmetrically"}, {"frequency_cm-1": 694, "symmetry": "Ag", "relative_intensity": null, "raman_active": true, "kinetic_energy": "O 100%", "motion": "stretches Cr–O symmetrically"}]}, "ground_state": {"method": "r²SCAN+U", "program": "dft", "energy_above_hull_meV_per_atom": 56, "magnetic_order": "antiferromagnetic"}, "notes_on_the_results": {"notes": ["The second strongest line, at 511 cm⁻¹, is 88% as strong as the strongest, so a small error could make them change places.", "The Born charges, as means over directions and each element's atoms, are 2.80 for Ca, 4.24 for La, 4.84 for Cr and −2.69 for O. A line's dipole needn't follow from the mean Born charges, since their principal values run from 3.56 to 5.78 for Cr and from −4.06 to −1.85 for O.", "The remaining notes are on the crystal's structure and ground state.", "The crystal's relaxation began in space group R-3 with 10 atoms in the primitive cell, and didn't keep that symmetry.", "In our tests on oxides of tetravalent or pentavalent Cr, so narrow a gap in r²SCAN with a U was typically a quarter of HSE06's. So it may be several times too narrow, though the only one that we could set against measurement was too wide."]}, "run_times": {"this_property": ["r²SCAN+U finite-difference Γ-point phonons with their ground state (20 atoms, 90 k-points, spin-polarised): 22 min on 16 vCPUs (Intel Xeon).", "r²SCAN+U single point with Berry-phase polarisation, 31 runs (20 atoms, 245 k-points, spin-polarised): 55 s to 3.9 min each on 16 vCPUs, summing to 67 min.", "HSE06 single point (20 atoms, 36 k-points, spin-polarised): 9.1 min on 16 vCPUs (AMD EPYC).", "HSE06 DFPT permittivity and Born charges with their ground state (20 atoms, 36 k-points, further k-points of its own for the field's response, spin-polarised): 14 min on 32 vCPUs (Intel Xeon).", "Together these used 34 vCPU-hours."]}}